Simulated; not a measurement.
{"formula": "NbSe2", "space_group": "P6_3/mmc", "property": "phonon-limited electrical resistivity", "method": {"name": "An attempt at harmonic phonons and their coupling to the electrons by linear response in r²SCAN, without spin–orbit coupling", "program": "dft", "known_error": "In our tests, several metals that have been made had an imaginary phonon in PBEsol, and of the 48 that didn't, three had one in r²SCAN."}, "notes": ["The run wasn't on the structure given, but on the one to which it relaxes again in r²SCAN without dispersion forces or moments.", "The remaining notes are on the crystal's structure and ground state.", "r²SCAN+rVV10 can give a metal moments that are too large, or that the real one lacks, and can choose the wrong order."], "caution": "The crystal's structure or ground state is in some doubt; see the notes after the results.", "values": {"resistivity_300K_microohm_cm": null}, "structure": {"cell": {"a": 3.475, "c": 12.811}, "sites": [["Nb", "2b", 0, 0, 0.25], ["Se", "4f", "1/3", "2/3", 0.12]], "relaxed_in": "r²SCAN+rVV10", "starting_structure": "a measured one from the Crystallography Open Database"}, "ground_state": {"method": "r²SCAN+rVV10", "program": "dft", "energy_above_hull_meV_per_atom": 0, "magnetic_order": "ferromagnetic", "kind_of_order_is_decided_in_this_method": false}, "notes_on_the_results": {"notes": ["No value is given. The ground state has moments, which a run in PBEsol didn't keep, and this calculation is of the crystal without them.", "In r²SCAN it has an imaginary harmonic phonon, of 9.3i meV at q = (0.5, 0, 0) in the reciprocal axes of the cell that is given. The crystal may distort, or be held by its atoms' own motion, or the functional may be wrong. In that phonon, Nb has 69% of the atoms' mean square displacement and Se 31%. That displacement is 72% in the plane of a and b and 28% along c. Of the mean square motion between Nb and its nearest neighbours (Se), 5% is along the bonds and the rest across them. The run stops at the first phonon past about 2.5i meV, so any that it hadn't reached may be more strongly imaginary.", "The remaining notes are on the crystal's structure and ground state.", "The magnetic order is undecided, since the lowest states are too close to rank with confidence.", "The gap depends on the order: in r²SCAN+rVV10 and on the same k-points, another state, with opposed spins and no net moment, has a gap of 0.22 eV."]}, "run_times": {"this_property": ["r²SCAN single point (6 atoms, 98 k-points): 7 s on 4 vCPUs (AMD EPYC).", "r²SCAN relaxation (6 atoms, 363 k-points, 6 steps): 15 s on 4 vCPUs (AMD EPYC).", "r²SCAN relaxation (6 atoms, 784 k-points, 6 steps): 9 s on 16 vCPUs (AMD EPYC).", "r²SCAN DFPT electron–phonon coupling with its ground state, Boltzmann resistivity and Eliashberg equations, stopped early after an imaginary phonon (6 atoms, 432 k-points, 16-point q-mesh): 5.7 min on 60 vCPUs (Intel Xeon).", "Together these used 5.7 vCPU-hours."]}}